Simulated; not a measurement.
{"series": "Core levels after a step on amorphous SiO₂ with 4.1 OH per nm²: first SbL₃ binds at O–H and loses L as HL; and in this step the grafted group loses L as HL to another O–H", "what_changes": "the ligand L", "about": "These values are gathered from the members' own records, and the series may have further members that aren't given here. A pair of members is compared in the methods that have both. The methods disagree on it if two put it in opposite orders, each by more than any stated margin, and it's otherwise too close to tell if one is within that margin. Signs are counted likewise. A percentage is null where the mean size is within the margin. Agreement between methods doesn't show that they're right.", "quantities": [{"quantity": "Sb 3d5/2 binding energy from the clean face's vacuum level, in eV", "methods_and_checks": ["Plane-wave PAW DFT in VASP 6.6.1, as the difference of total energies with and without a core hole, corrected on a surface for the hole's periodic images. Each functional takes the same structure, which r²SCAN+rVV10 in our DFT code relaxed, mostly from a learned potential's proposal. Each element's binding energies are tied to one measured line, so the functionals' agreement on their size shows little, and it's their changes between members that test them. The runs have a frozen core, and on our test molecules r²SCAN's 2p shifts of Al, Si, P and S were on average 6 to 7% larger than all-electron PySCF's, by up to 0.6 eV, and some metals' were off by as large a share or more. A small shift whose initial- and final-state parts nearly cancel can be off by a larger one. A member with unlike atoms of an element gives the sort that its note names. Unless the quantity names an element, that atom can be of another element from one member to the next, as the one that binds comes first. Outside metals each face has its own zero, its vacuum level, so a change of binding energy between faces includes that of their potentials, and spectra wouldn't show it as it stands. Members can differ in their site and coverage, and their own records have the known errors."], "members": [{"member": "Cl", "note": "3d5/2 of Sb in ClSb, bonded to Cl, and to 2 O of the surface; its own record has a doubt; its sort is unchecked against measurements. Its energy was slow to settle, probably as electrons drifted into a level that the hole pulls down, so every functional's value may include some or all of that transfer.", "r²SCAN": 536.97, "HSE06": 537.12, "PBEsol": 536.86}, {"member": "NMe₂", "note": "3d5/2 of Sb in C2H6NSb, bonded to N, and to 2 O of the surface; its own record has a doubt; its sort is unchecked against measurements. Its energy was slow to settle, probably as electrons drifted into a level that the hole pulls down, so every functional's value may include some or all of that transfer.", "r²SCAN": 535.96, "HSE06": 536.11, "PBEsol": 535.88}, {"member": "OEt", "note": "3d5/2 of Sb in C2H5OSb, bonded to O, and to 2 O of the surface; its own record has a doubt; its sort is unchecked against measurements. Its energy was slow to settle, probably as electrons drifted into a level that the hole pulls down, so every functional's value may include some or all of that transfer.", "HSE06": 536.55, "PBEsol": 536.3}]}, {"quantity": "shift from the substrate's own line, of a surface atom that the species has changed, in eV", "methods_and_checks": ["Plane-wave PAW DFT in VASP 6.6.1, as the difference of total energies with and without a core hole, corrected on a surface for the hole's periodic images. Each functional takes the same structure, which r²SCAN+rVV10 in our DFT code relaxed, mostly from a learned potential's proposal. Each element's binding energies are tied to one measured line, so the functionals' agreement on their size shows little, and it's their changes between members that test them. The runs have a frozen core, and on our test molecules r²SCAN's 2p shifts of Al, Si, P and S were on average 6 to 7% larger than all-electron PySCF's, by up to 0.6 eV, and some metals' were off by as large a share or more. A small shift whose initial- and final-state parts nearly cancel can be off by a larger one. A member with unlike atoms of an element gives the sort that its note names. Unless the quantity names an element, that atom can be of another element from one member to the next, as the one that binds comes first. Outside metals each face has its own zero, its vacuum level, so a change of binding energy between faces includes that of their potentials, and spectra wouldn't show it as it stands. Members can differ in their site and coverage, and their own records have the known errors."], "members": [{"member": "Cl", "note": "1s of surface O bonded to Si, and to Sb of the species; its own record has a doubt; its sort is unchecked against measurements. Its energy was slow to settle, probably as electrons drifted into a level that the hole pulls down, so every functional's value may include some or all of that transfer.", "HSE06": -0.77, "PBEsol": -0.69}, {"member": "NMe₂", "note": "1s of surface O bonded to Si, and to Sb of the species; its own record has a doubt; its sort is unchecked against measurements. Its energy was slow to settle, probably as electrons drifted into a level that the hole pulls down, so every functional's value may include some or all of that transfer.", "r²SCAN": -1.3, "HSE06": -1.3, "PBEsol": -1.19}, {"member": "OEt", "note": "1s of surface O bonded to Si, and to Sb of the species; its own record has a doubt; its sort is unchecked against measurements. Its energy was slow to settle, probably as electrons drifted into a level that the hole pulls down, so every functional's value may include some or all of that transfer.", "HSE06": -1.05, "PBEsol": -0.98}]}, {"quantity": "C 1s binding energy from the clean face's vacuum level, in eV", "methods_and_checks": ["Plane-wave PAW DFT in VASP 6.6.1, as the difference of total energies with and without a core hole, corrected on a surface for the hole's periodic images. Each functional takes the same structure, which r²SCAN+rVV10 in our DFT code relaxed, mostly from a learned potential's proposal. Each element's binding energies are tied to one measured line, so the functionals' agreement on their size shows little, and it's their changes between members that test them. The runs have a frozen core, and on our test molecules r²SCAN's 2p shifts of Al, Si, P and S were on average 6 to 7% larger than all-electron PySCF's, by up to 0.6 eV, and some metals' were off by as large a share or more. A small shift whose initial- and final-state parts nearly cancel can be off by a larger one. A member with unlike atoms of an element gives the sort that its note names. Unless the quantity names an element, that atom can be of another element from one member to the next, as the one that binds comes first. Outside metals each face has its own zero, its vacuum level, so a change of binding energy between faces includes that of their potentials, and spectra wouldn't show it as it stands. Members can differ in their site and coverage, and their own records have the known errors."], "members": [{"member": "NMe₂", "note": "1s of C in C2H6NSb, bonded to 3 H and N; its own record has a doubt; its sort is unchecked against measurements. Its energy was slow to settle, probably as electrons drifted into a level that the hole pulls down, so every functional's value may include some or all of that transfer.", "PBEsol": 291.17}, {"member": "OEt", "note": "1s of C in C2H5OSb, bonded to 2 H, O and C; its own record has a doubt; its sort is unchecked against measurements. Its energy was slow to settle, probably as electrons drifted into a level that the hole pulls down, so every functional's value may include some or all of that transfer.", "HSE06": 291.73, "PBEsol": 291.76}]}]}